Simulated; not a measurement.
{"formula": "TiO2", "space_group": "Pbca", "property": "spin–orbit splittings at the band edges", "method": {"name": "r²SCAN with spin–orbit coupling", "program": "dft", "known_error": "In our tests on 11 semiconductors with no atom heavier than tellurium, r²SCAN's split-off energies were typically 5% under the measured ones (in Carrier and Wei, arXiv:cond-mat/0403409), while its gaps are usually too narrow, and its spin splittings have had only one test against measurement (Sakano et al., arXiv:1205.3005)."}, "notes": ["The bands, and so the gap, were made self-consistent with spin–orbit coupling, with no atom moved.", "The crystal has an inversion, which with time reversal keeps every level twofold, so no band's spins are split.", "The remaining notes are on the crystal's structure and ground state.", "The gap in r²SCAN is typically 20 to 30% too narrow, by our tests."], "values": {"r²SCAN_gap_without_the_coupling_eV": 2.74, "r²SCAN_gap_with_the_coupling_eV": 2.74, "valence_top_at": "Γ", "conduction_bottom_at": "Γ", "valence_spin_splitting_meV": 0, "valence_spin_splitting_coefficient_α_eV_Å": 0, "conduction_spin_splitting_meV": 0, "conduction_spin_splitting_coefficient_α_eV_Å": 0}, "measured": ["Measured: band gap 3.2 eV (brookite).", "Measured: band gap 3.2 eV (brookite, approximate).", "Measured: band gap 3.2 eV (brookite, direct)."], "structure": {"cell": {"a": 5.136, "b": 9.188, "c": 5.453}, "sites": [["Ti", "8c", 0.1382, 0.129, 0.0945], ["O", "8c", 0.0354, 0.7303, 0.11], ["O", "8c", 0.1829, 0.5102, 0.3509]], "relaxed_in": "r²SCAN", "starting_structure": "a measured one from the Crystallography Open Database"}, "ground_state": {"method": "r²SCAN", "program": "dft", "energy_above_hull_meV_per_atom": 0, "magnetic_order": "none"}, "notes_on_the_results": {"notes": ["Without the coupling, neither edge is a threefold level that lies clear of the other bands, so no split-off energy is given."]}, "run_times": {"this_property": ["r²SCAN+SOC single point with band energies (24 atoms, 36 k-points, with a search for the band edges): 8.2 min on 16 vCPUs (Intel Xeon)."]}}